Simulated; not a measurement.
{"formula": "Sr3Zn2Sb4", "space_group": "C2/m", "property": "relaxed structure and formation energy", "method": {"name": "r²SCAN+rVV10", "program": "dft"}, "notes": ["A learned potential took the relaxation's first steps, and DFT finished it. No distortion of lower symmetry was looked for, except any that an order of spins or orbitals brings, so the crystal may be unstable against one.", "The values with spin–orbit coupling rest on a further run, with no atom moved. All the others leave it out.", "The hull is built from a list of measured and predicted phases of these elements, in the same method. Most of those were relaxed by a learned potential and then loosely by DFT, which in a few left the potential's cell as it was.", "The states at the Fermi level are averaged over about 0.1 eV.", "A label such as Sr1 counts that element's sites, in the structure's order.", "The formation energy is relative to fcc Sr (ferromagnetic in r²SCAN+rVV10, unlike the real metal; the moments lower that metal by about 8 meV per Sr atom), hcp Zn and rhombohedral Sb.", "Our list of phases has no other structure of this formula, so none was compared."], "values": {"formation_energy_eV_per_atom": -0.862, "energy_above_hull_meV_per_atom": 10, "cohesive_energy_eV_per_atom": 3.13, "band_gap_eV": 0.0, "states_at_fermi_level_per_eV_per_atom": 0.1, "unenhanced_sommerfeld_coefficient_mJ_per_K2_per_mol_of_atoms": 0.24, "density_g_per_cm3": 5.49, "volume_Å3_per_atom": 29.61, "magnetic_order": "none", "formation_energy_with_spin_orbit_eV_per_atom": -0.863, "band_gap_with_spin_orbit_eV": 0.0, "states_at_fermi_level_with_spin_orbit_per_eV_per_atom": 0.1, "dimensions_of_bonding": 3, "is_polar": false, "nearest_neighbours_Å": {"Zn–Sb": 2.75, "Sr–Sb": 3.24}, "neighbours": {"Sr1": "6 Sb (4 at 3.24 and 2 at 3.26 Å) and 4 Zn at 3.78 Å", "Sr2": "7 Sb at 3.36 to 3.55 Å and 3 Zn (2 at 3.50 and 1 at 3.56 Å) [1 more Sb at 4.14 Å]", "Zn": "4 Sb (2 at 2.75, 1 at 2.76 and 1 at 2.78 Å), 2 Zn at 3.44 Å and 5 Sr (2 at 3.50, 1 at 3.56 and 2 at 3.78 Å)", "Sb1": "3 Zn (2 at 2.75 and 1 at 2.78 Å) and 4 Sr (1 at 3.26, 2 at 3.36 and 1 at 3.52 Å) [1 more Sr at 4.14 Å]", "Sb2": "1 Zn at 2.76 Å, 1 Sb at 2.82 Å (Zn–Sb–Sb 114°) and 6 Sr (2 at 3.24, 2 at 3.46 and 2 at 3.55 Å)"}, "lowest_mixture_of_other_formulas": [{"formula": "Sr2ZnSb2", "space_group": "Ibam", "share_of_atoms": 0.556, "formation_energy_eV_per_atom": -1.017, "structure_is_by_analogy": true}, {"formula": "SrZnSb2", "space_group": "Pnma", "share_of_atoms": 0.444, "formation_energy_eV_per_atom": -0.69, "structure_is_from": "the Materials Project"}], "energy_above_that_mixture_meV_per_atom": 10}, "structure": {"cell": {"a": 17.047, "b": 4.591, "c": 7.381, "beta": 112.67}, "sites": [["Sr", "2a", 0, 0, 0], ["Sr", "4i", 0.1418, 0, 0.5921], ["Zn", "4i", 0.3292, 0, 0.0298], ["Sb", "4i", 0.2071, 0, 0.1939], ["Sb", "4i", 0.4944, 0, 0.3046]], "relaxed_in": "r²SCAN+rVV10", "before_relaxation": {"source": "a calculated one, made by putting other elements into a structure from the Materials Project or the Crystallography Open Database and relaxing it with the learned potential PET-OMat", "space_group": "C2/m", "cell": {"a": 17.177, "b": 4.675, "c": 7.413, "beta": 112.57}, "sites": [["Sr", "2a", 0, 0, 0], ["Sr", "4i", 0.141, 0, 0.6007], ["Zn", "4i", 0.3305, 0, 0.0294], ["Sb", "4i", 0.2072, 0, 0.1951], ["Sb", "4i", 0.4974, 0, 0.305]]}}, "notes_on_the_results": {"notes": ["The relaxed crystal is itself among the listed phases, one from Alexandria.", "No moments survive from a start with parallel spins.", "It has no gap, as the valence and conduction bands overlap, by at least 0.29 eV.", "With spin–orbit coupling it has no gap, as the valence and conduction bands overlap by at least 0.22 eV. Without it there is none, as they overlap by at least 0.29 eV. The two overlaps come from different k-points, so a change in them needn't all be the coupling's."], "on_the_method": {"known_error": "On compounds with a large volume per atom in our tests, it missed measured formation enthalpies by 0.06 eV per atom and volumes by 1.7% on average. Its competing phases and elements may have used any of our builds. Put on one zero, their energies agreed within 0.13 meV per atom in nine of ten, but about one magnetic run in fifty ended in another state."}}, "run_times": {"relaxation_and_ground_state": ["The learned potential PET-MAD, first guess at the structure, which DFT may not use (9 atoms): 11 s on 4 vCPUs (Intel Xeon).", "r²SCAN+rVV10 single point, 2 runs (9 atoms): 12 s (36 k-points, spin-polarised) and 14 s (135 k-points, light settings) on 4 vCPUs (AMD EPYC).", "r²SCAN+rVV10 single point, 2 runs (9 atoms): 7 s (135 k-points, spin-polarised, light settings) and 13 s (384 k-points) on 16 vCPUs (AMD EPYC).", "r²SCAN+rVV10 relaxation, 2 runs (9 atoms): 11 s (64 k-points, 6 steps) and 15 s (160 k-points, 5 steps) on 16 vCPUs (AMD EPYC).", "r²SCAN+rVV10 single point with band energies, 3 runs (9 atoms, 200 k-points): from 8 s (bands at 26 k-points) to 16 s (bands at 282 k-points) on 16 vCPUs (AMD EPYC), summing to 33 s.", "r²SCAN+rVV10 single point with density of states (9 atoms, 80 k-points, 640-point k-mesh for the density of states): 14 s on 16 vCPUs (AMD EPYC).", "r²SCAN+rVV10+SOC single point with density of states (9 atoms, 80 k-points, 640-point k-mesh for the density of states): 47 s on 16 vCPUs (AMD EPYC).", "r²SCAN+rVV10+SOC single point with band energies (9 atoms, 80 k-points, bands at 13 k-points): 13 s on 16 vCPUs (AMD EPYC).", "Together these used 43 vCPU-minutes."]}}